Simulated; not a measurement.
{"fragment": "Si2Cl6", "formula": "Si2Cl6", "covered_by": "Si*, 6 in the cell, or 3.9 a nm²", "face": "NbSi₂(10-12)", "about": "Part of a network of reactions for the thermal atomic layer deposition of NbSi2 on itself. The slab was cut from the crystal at rev-vdW-DF2's lattice (a = 4.810, c = 6.607 Å), and is 7.6 Å thick, with its lowest 52% of atoms held and Si outermost. In rev-vdW-DF2 it had the lowest surface energy, by only 1 to 3%, of 24 endings of 6 low-index faces that aren't polar, each in its smallest cell, at chemical potentials midway between those of the film's equilibria with its two neighbouring solids. In rev-vdW-DF2's tests of this slab with Cl, CO and an adatom, a finer k-mesh than the energies' moved an energy of adsorption by up to 0.006 eV (0.5%), a wider cell (where the site was the same) by 0.01 eV (1.0%), and more held layers by 0.03 eV (2.5%), where the percentages are of those energies' mean size.", "method": "Plane-wave PAW DFT in our DFT code. rev-vdW-DF2 made the structures and vibrations, from starts that learned potentials proposed, and r²SCAN+rVV10, optB88-vdW and RPBE are single points on those structures. optB88-vdW is close kin to rev-vdW-DF2, so their agreement shows little. RPBE has no dispersion, so it binds large fragments too weakly, to the slab and to each other. A star marks what is adsorbed. Energies are electronic, with no zero-point energy unless they say so. PET-MAD ran with D3 dispersion. The slab is Nb27Si60, with its lowest 45 atoms held, in a cell of 1.53 nm² by 27.5 Å, with a dipole correction. Its k-mesh is 2×2 shifted for structures and 3×3 shifted for energies, which are extrapolated from a Gaussian smearing of 0.2 eV. Each energy had a search for lower electronic states. rev-vdW-DF2's also tested for a magnet, and the other methods have spin only where it found one. In a bond or a structure the slab's atoms are marked (s) and the layer's (l), and z is from the slab's highest atom under the layer alone. Atoms count as bonded within 1.22 times the sum of their covalent radii plus 0.1 Å, and hollows of different stacking aren't told apart. Wavenumbers are with the slab held still, so by the reduced mass the stretch of a bond to one of its atoms is too low, by up to about half where that atom is much the lighter. The layer is held still too, so the stretch of a heavy atom's bond to one of its light atoms can be several times too low. The layer serves as the surface. Its atoms stay near their places in the lowest arrangement found in which all touch the slab, and none of the slab's moves by over about 1.8 Å. Each energy is taken against that layer alone. Whatever the equation names is added to the whole layer. Whether such a layer would form, or last at a process's temperature, isn't tested here.", "the_layer_alone_in_rev-vdW-DF2": {"copies_by_their_bonds": {"Si to 3 Nb and 3 Si": 3, "Si to 2 Nb and 1 Si": 1, "Si to 1 Nb and 2 Si": 1, "Si to 2 Nb and 2 Si": 1}, "contacts_of_bonding_length_between_copies": {"Si–Si": 3}, "it_rebuilds_the_face": "It moves atoms of the slab by up to about 1.4 Å."}, "known_errors": ["Against 9 binding energies of H, O and small molecules on Ru, Rh and Ir, derived from measurements, the mean absolute error was 0.33 eV (29% of the mean size) in rev-vdW-DF2, 0.49 (43%) in r²SCAN+rVV10, 0.33 (29%) in optB88-vdW and 0.29 (25%) in RPBE. In rev-vdW-DF2, all of them were too strong. RPBE's error is mostly that of NH₃ and two alkanes, which it binds too weakly or not at all. In rev-vdW-DF2, 7 differences between them of over 0.2 eV (0.61 on average) were 25% off, and 100% had the right sign. So rev-vdW-DF2 missed our pass mark (0.2 eV and 25%, with differences under 50% off and 85% right in sign). Trends between faces are barely tested. No measured case had a halogen, a precursor or a large ligand, or was on Mo or a compound.", "That check is of clean faces. Among spectators only two values were checked, water's binding among O on Ru and CO's barrier to burning among O on Rh (with 0.44 of a layer, against the measured 0.5), and the mean absolute error was 0.18 eV (20% of the mean size) in rev-vdW-DF2, 0.33 (37%) in r²SCAN+rVV10, 0.18 (21%) in optB88-vdW and 0.27 (30%) in RPBE. These are too few for a pass.", "A lower arrangement may exist. A fragment that is no step's reactant has seldom had such a start.", "Of 161 random states and tops on covered faces, a search twice as long from another seed found one lower by over 0.1 eV for 29 (18%), by 1.12 eV at most, and only a higher one for 25. It found one for 1 of the 2 that had none.", "In 14 random cases with no spin in the narrower cells, VASP's r²SCAN+rVV10 gave the saddles' heights over their two ends within 0.008 eV of this program's on average (1.0% of their mean size), and 0.04 eV at worst."], "search": "The learned potential PET-MAD relaxed 112 starts, and then 96 changes to the lowest. The starts brought the free molecule down onto the layer, so a lower form may lie behind a barrier. Another learned potential relaxed the lowest again, with more starts. DFT relaxed 5 of the proposed structures.", "reaction": "Si2Cl6(g) → Si2Cl6*", "its_energy_eV": {"covered": {"rev-vdW-DF2": -0.61, "r²SCAN+rVV10": -0.62, "optB88-vdW": -0.75, "RPBE": 0.51, "range": "1.26 eV, 202% of their mean size (0.14 eV without RPBE)", "signs": "differ, but only by RPBE's"}, "clean": {"rev-vdW-DF2": -0.52, "r²SCAN+rVV10": -0.54, "optB88-vdW": -0.67, "RPBE": 0.43}}, "rise_from_the_clean_face_eV": {"rev-vdW-DF2": -0.09, "r²SCAN+rVV10": -0.07, "optB88-vdW": -0.08, "RPBE": 0.08, "range": "0.17 eV, of values near zero (0.02 eV without RPBE)", "signs": "differ, but only by RPBE's"}, "in_rev-vdW-DF2": {"bonded": "no bond to the slab", "bonded_on_the_clean_face": "no bond to the slab", "bonds_to_the_slab_Å": "none, and the nearest contact is 3.58 Å", "own_bonds_Å": {"Cl1–Si2": 2.06, "Si2–Cl3": 2.06, "Si2–Cl4": 2.06, "Si2–Si5": 2.37, "Si5–Cl6": 2.06, "Si5–Cl7": 2.06, "Si5–Cl8": 2.06}, "bader_charge_e": -0.12, "bader_charges_e": {"Cl1": -0.73, "Si2": 2.12, "Cl3": -0.74, "Cl4": -0.71, "Si5": 2.13, "Cl6": -0.73, "Cl7": -0.71, "Cl8": -0.74}, "work_function_eV": {"the_layer_alone": 4.78, "with_it": 4.89}, "wavenumbers_cm-1": "12 15 18 34 39 46 50 78 91 109 127 130 164 174 177 201 225 319 426 535 550 555 557 573", "structure_Å": "Cl1 0.00 0.00 2.79; Si2 1.57 0.92 3.76; Cl3 2.07 2.68 2.82; Cl4 0.88 1.43 5.62; Si5 3.43 -0.53 4.07; Cl6 3.02 -2.44 3.45; Cl7 3.77 -0.63 6.10; Cl8 5.18 0.17 3.23"}, "run_times": ["a search for a fragment's layers with the learned potential PET-MAD (120 atoms): 4,608 s on 16 vCPUs (AMD EPYC).", "anneals by molecular dynamics, and relaxations with a learned potential, and not DFT (93 atoms): 89 s on one shared H100.", "relaxations with a learned potential, and not DFT, 2 runs (93 to 101 atoms): 1 to 8 s each on one shared H100.", "rev-vdW-DF2 relaxation of a slab in our DFT code, 9 runs (93 to 101 atoms): 47 to 297 s each on 16 vCPUs (AMD EPYC).", "rev-vdW-DF2 single point on a slab in our DFT code, with a search for lower electronic states, 4 runs (93 to 101 atoms): 36 to 355 s each on 16 vCPUs (AMD EPYC, Intel Xeon).", "a search for a fragment's poses with the learned potential PET-MAD (101 atoms): 555 s on 16 vCPUs (AMD EPYC).", "r²SCAN+rVV10 single point on a slab in our DFT code, with a search for lower electronic states, 2 runs (93 to 101 atoms): 295 to 543 s each on 16 vCPUs (Intel Xeon).", "optB88-vdW single point on a slab in our DFT code, with a search for lower electronic states, 2 runs (93 to 101 atoms): 49 to 54 s each on 16 vCPUs (AMD EPYC).", "RPBE single point on a slab in our DFT code, with a search for lower electronic states, 2 runs (93 to 101 atoms): 29 to 53 s each on 16 vCPUs (AMD EPYC).", "rev-vdW-DF2 force constants of an adsorbate by finite differences in our DFT code, 2 runs (101 atoms): 646 to 859 s each on 16 vCPUs (Intel Xeon)."]}